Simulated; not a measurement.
{"formula": "La2Ir2Si2C", "space_group": "C2/m", "property": "Mössbauer parameters", "of": {"nucleus": "193Ir"}, "method": {"name": "r²SCAN", "program": "dft", "known_error": "These runs use's own PAW data, which differ from the ground state's."}, "notes": ["Spin–orbit coupling is left out, which can move the gradients at and beside Ir. In our tests it moved some heavy elements' by next to nothing, and Bi's in Bi₂Se₃ by over half."], "structure": {"cell": {"a": 11.37, "b": 4.105, "c": 7.222, "beta": 127.3}, "sites": [["La", "4i", 0.4339, 0, 0.6869], ["Ir", "4i", 0.1907, 0, 0.0728], ["Si", "4i", 0.1803, 0, 0.7284], ["C", "2a", 0, 0, 0]], "relaxed_in": "r²SCAN", "starting_structure": "a calculated one from the Alexandria database"}, "values": {"sites": {"Ir": {"isomer_shift_mm_per_s": 0.66, "quadrupole_splitting_mm_per_s": -1.03, "Vzz_1e21_V_per_m2": -6.23, "asymmetry": 0.68, "Vzz_axis": "at 38° to its shortest bond (to C)"}}}, "ground_state": {"method": "r²SCAN", "program": "dft", "energy_above_hull_meV_per_atom": 80, "magnetic_order": "none"}, "notes_on_the_results": {"notes": ["The parameters are for atoms at rest. Velocities are for the γ ray of 73 keV. The splitting has the sign of eQVzz, for the ground level's tabulated quadrupole moment Q of +751 mb (Stone, IAEA, INDC(NDS)-0833, 2021).", "By Löwdin's projections in the DFT code, Ir's d orbitals hold 7.86 electrons, and dxy + dx²−y² − (dxz + dyz)/2 − dz² is +0.07, with z along the axis of Vzz. These counts move charge from anions to cations, so they compare only between sites with like neighbours, and to about 0.03 electron. A positive imbalance makes Vzz more positive, but uneven p orbitals, which aren't counted, often outweigh it.", "The isomer shift is against Ir metal, from the density at the nucleus by a straight line that is fitted to the measured shifts of 7 sites. So few sites make the known error itself unsure, and five of them are complex ions, which we calculated in salts of our own choice."]}, "run_times": {"this_property": ["r²SCAN single point with electric field gradients (7 atoms, 3,267 k-points): 3.9 min on 4 vCPUs (Intel Xeon).", "r²SCAN single point with electric field gradients on a coarser k-mesh as a check (7 atoms, 1,536 k-points): 48 s on 4 vCPUs (Intel Xeon).", "r²SCAN single point (7 atoms, 672 k-points): 9 s on 16 vCPUs (Intel Xeon).", "Together these used 21 vCPU-minutes."]}}